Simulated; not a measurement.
{"formula": "CaMgAgGa", "space_group": "F-43m", "property": "band gap", "method": {"name": "HSE06, without phonons or spin–orbit coupling", "program": "dft", "known_error": "In our tests HSE06 closed several narrow gaps, of up to 0.3 eV, and an optical one of 0.75 eV. A zero can also be false where the real crystal has a lower symmetry."}, "structure": {"cell": {"a": 6.97}, "sites": [["Ca", "4a", 0, 0, 0], ["Mg", "4b", 0.5, 0.5, 0.5], ["Ag", "4c", 0.25, 0.25, 0.25], ["Ga", "4d", 0.75, 0.75, 0.75]], "relaxed_in": "r²SCAN", "starting_structure": "a calculated one from the Alexandria database"}, "values": {"band_gap_eV": 0.0}, "ground_state": {"method": "r²SCAN", "program": "dft", "energy_above_hull_meV_per_atom": 86, "band_gap_eV": 0.0, "magnetic_order": "none"}, "run_times": {"this_property": ["HSE06 single point with band energies (4 atoms, 6×6×6 k-mesh, bands at 3 k-points): 15 s on 16 vCPUs (AMD EPYC)."]}}